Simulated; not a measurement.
{"material": "amorphous Y₇₁Si₂₉ oxynitride with 5% N", "family": "amorphous high-κ oxides", "design": {"base": "Y", "second": "Si", "second_percent": 29, "third": null, "third_percent": 0, "fourth": null, "fourth_percent": 0, "nitrogen": 5}, "nominal_atomic_percent": {"N": 3.08, "O": 58.53, "Si": 11.13, "Y": 27.26}, "method": "The learned potential PET-MAD-S 1.6 cooled 6 melts of about 99 atoms (starting temperature 3800 to 4300 K) at 85 to 95 K/ps, with its pressure corrected to DFT's, to 45% of their starting temperature, and then to 300 K in a few ps. r²SCAN+rVV10 then relaxed each glass's atoms and volume at 0 K. Springs kept the hot anions from pairing. So fast a quench leaves more disorder than a real glass has, and the composition may really crystallise or unmix. VASP then calculated the cells in r²SCAN+rVV10 at one k-point, without spin. A cell counts as relaxed if no force is over 0.15 eV/Å. A learned potential proposes how the ions follow a strain or a field, and directions in which it slides are pinned. That can leave one cell's modulus a fifth too high. The moduli are Voigt's averages, an upper bound. Neighbours are counted within 1.32 times the cation's usual distance to its three nearest anions, and their means are over the cations. The mean bond length averages each kind of bond's median. The formation energy is from the elements' crystals and molecules, whose runs had their own cutoff and k-meshes, with no correction. The electrons' responses are plain r²SCAN's. The spectrum is of independent electrons on a finer mesh, with the empty bands raised by HSE06's shift. Tauc's line is fitted where α is 30,000 to 200,000 per cm, and no gap is given where it ends well below the cells' lowest transitions. The index is at 633 nm, from ε∞ in a finite field, with that spectrum's dispersion.", "check_against_measurements": {"summary": "Against measurements on dense films and bulk glasses of oxides and oxynitrides, this method's mean error, and its root-mean-square error in a change, were: density 1% low and 5% (45 cases); Young's modulus 18% low and 21% (29 cases); index 1% high and 3% (34 cases); dielectric constant κ 3% low and 37% (76 cases); Tauc gap 13% low and 23% (31 cases, and 1 with no value). Over amorphous materials of all sorts, they were 1% high and 2% for 50 bond lengths, and 1% high and 13% for 53 coordination numbers. No formation energy or thermal conductivity was compared.", "properties": {"density": {"bar": "met", "least_change_taken_as_resolved": "12%"}, "Young's modulus": {"bar": "missed, with an error in a change of 21% (23% among films), against a bar of 11% and 64% for predicting no change", "least_change_taken_as_resolved": "26%"}, "refractive index": {"bar": "missed, with an error in a change of 4.1% among films, against a bar of 3.5% and 19% for predicting no change", "least_change_taken_as_resolved": "7%"}, "dielectric constant κ": {"bar": "missed, with an error in a change of 37% (45% among films), against a bar of 15% and 90% for predicting no change", "least_change_taken_as_resolved": "57%"}, "Tauc gap": {"bar": "missed, with an error in a change of 23%, against a bar of 9% and 39% for predicting no change", "least_change_taken_as_resolved": "26%"}, "mean bond length": {"bar": "missed, with an error in a change of 2.7% among films, against a bar of 2% and 22% for predicting no change", "least_change_taken_as_resolved": "4%"}, "mean coordination number": {"bar": "missed, with an error in a change of 13% (15% among films), against a bar of 10% and 69% for predicting no change", "least_change_taken_as_resolved": "17%"}}}, "density_g_per_cm3": {"mean": 4.544, "standard_error": 0.037, "cells": 6}, "youngs_modulus_gpa": {"mean": 104.24, "standard_error": 1.895, "cells": 6}, "refractive_index": {"mean": 1.892, "standard_error": 0.01, "cells": 4}, "static_dielectric_constant": {"mean": 15.248, "standard_error": 0.75, "cells": 4}, "tauc_gap_ev": {"mean": 5.047, "standard_error": 0.151, "cells": 4}, "mean_coordination": {"mean": 5.75, "standard_error": 0.06, "cells": 6}, "mean_bond_length_angstrom": {"mean": 2.181, "standard_error": 0.003, "cells": 6}, "formation_energy_ev_per_atom": {"mean": -3.517, "standard_error": 0.008, "cells": 6}, "reuss_lower_bound_on_youngs_modulus_gpa": 96.143, "neighbours": {"N": {"Si": {"number": 1.444, "median_distance_angstrom": 1.696}, "Y": {"number": 2.444, "median_distance_angstrom": 2.369}}, "O": {"Si": {"number": 0.687, "median_distance_angstrom": 1.637}, "Y": {"number": 2.879, "median_distance_angstrom": 2.315}}, "Si": {"N": {"number": 0.394, "median_distance_angstrom": 1.696}, "O": {"number": 3.621, "median_distance_angstrom": 1.637}}, "Y": {"N": {"number": 0.272, "median_distance_angstrom": 2.369}, "O": {"number": 6.185, "median_distance_angstrom": 2.315}}}, "spectrum": {"note": "Near and below the gap it includes the defect states that so fast a quench leaves.", "photon_energy_ev": [4.0, 4.5, 5.0, 5.5, 6.0, 6.5, 7.0, 7.5, 8.0], "epsilon_2": [0.0, 0.003, 0.02, 0.144, 0.447, 0.828, 1.652, 2.493, 3.19]}, "notes_on_the_results": {"remarks": ["HSE06's highest filled and lowest empty levels at Γ, which may be a defect's, lie 4.71, 5.07, 4.92, 4.26 eV apart in the cells. It puts the six levels on each side of the gap 1.01 eV further apart, on average, than r²SCAN does.", "Tauc's line is fitted to the cells' mean r²SCAN spectrum of independent electrons, raised by that much, where α is 30,000 to 200,000 cm⁻¹. α first reaches 10,000 cm⁻¹ at 5.40 eV and 100,000 cm⁻¹ at 6.40 eV.", "The cells' own indices are 1.865, 1.910, 1.906, 1.888, and those cells' mean density is 4.535 g/cm³."]}, "run_times": ["melt and quench on the learned potential PET-MAD-S 1.6 (with VASP's single points, to correct its pressure), 6 runs (99 atoms): 5,927 to 10,816 s each on 4 vCPUs (AMD EPYC).", "r²SCAN+rVV10 relaxation in VASP, 6 runs (99 atoms): 338 to 699 s each on 16 vCPUs (AMD EPYC, Intel Xeon).", "r²SCAN response to a field in VASP, 4 runs (99 atoms): 802 to 1,800 s each on 16 vCPUs (AMD EPYC).", "r²SCAN+rVV10 force constants in VASP, 4 runs (99 atoms): 264 to 670 s each on 16 vCPUs (AMD EPYC).", "r²SCAN+rVV10 elastic constants in VASP, 6 runs (99 atoms): 680 to 1,207 s each on 16 vCPUs (AMD EPYC, Intel Xeon).", "HSE06 levels in VASP, 4 runs (99 atoms): 138 to 338 s each on 16 vCPUs (AMD EPYC).", "r²SCAN optical spectrum in VASP, 4 runs (99 atoms): 454 to 1,057 s each on 16 vCPUs (AMD EPYC, Intel Xeon)."]}